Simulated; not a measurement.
{"formula": "YNiAl4", "space_group": "Cmcm", "property": "electron–phonon coupling and superconductivity", "method": {"name": "Harmonic phonons and their coupling to the electrons by linear response in r²SCAN, without spin–orbit coupling, and then the isotropic Eliashberg equations, with an assumed μ* of 0.13, the conventional value (arXiv:cond-mat/9604124), which we take at the phonons' root mean square energy", "program": "dft", "known_error": "In our tests on 39 superconductors it gave 0.3 to 5.5 times the measured transition temperature, and typically 1.3 times, on 20 its λ was typically 1.5 times the value inferred from experiment, and a few metals that hardly superconduct, or don't, got transitions of up to 12 K."}, "notes": ["The mesh of phonons stands for a supercell 12 Å wide. The electrons' smearing of 0.4 eV, with which the phonons were calculated, can hide a weak charge-density wave. For the sums over the Fermi surface, the phonons and their coupling were interpolated onto a much denser mesh.", "A transition temperature of zero means that none was found down to 0.1 K."], "caution": "Some of these results are doubtful; see the notes after them.", "values": {"electron_phonon_coupling_lambda": 0.33, "lambda_by_the_element_that_moves": {"Y": 0.08, "Ni": 0.05, "Al": 0.2}, "three_lowest_branches_share_of_lambda_percent": 19, "most_strongly_coupled_share_of_the_zone_that_gives_half_of_lambda_percent": 45, "superconducting_temperature_K": 0.0, "superconducting_temperature_at_other_mu_star_K": {"0.10": 0.25, "0.16": 0}, "superconducting_temperature_anisotropic_K": 0.0, "sommerfeld_coefficient_with_phonon_enhancement_mJ_per_K2_per_mol_of_formula_units": 6.7, "states_of_both_spins_at_fermi_level_per_eV_per_atom": 0.36, "plasma_energy_eV": 4.4, "root_mean_square_fermi_speed_1e6_m_per_s": 0.6, "coupling_weighted_logarithmic_mean_phonon_energy_meV": 22, "coupling_weighted_root_mean_square_phonon_energy_meV": 26, "lambda_times_mean_square_phonon_energy_meV2": 220, "phonon_energy_below_which_half_of_lambda_lies_meV": 23, "highest_phonon_energy_meV": 52}, "structure": {"cell": {"a": 4.042, "b": 15.369, "c": 6.586}, "sites": [["Y", "4c", 0, 0.3824, 0.25], ["Ni", "4c", 0, 0.7264, 0.25], ["Al", "4a", 0, 0, 0], ["Al", "4c", 0, 0.5772, 0.25], ["Al", "8f", 0, 0.1897, 0.0534]], "relaxed_in": "r²SCAN", "starting_structure": "a calculated one from the Materials Project"}, "ground_state": {"method": "r²SCAN", "program": "dft", "energy_above_hull_meV_per_atom": 0, "magnetic_order": "none"}, "notes_on_the_results": {"notes": ["The density of states is averaged over much less than 0.1 eV, and a mean over that range differs from it.", "With an eighth of the points on the mesh for the Fermi surface, λ comes out within 1%. The density of states on the mesh for the Fermi surface is 4% above the converged one, so λ is probably about as much too high. The figure that is given for the states at the Fermi level is the converged one, and not the mesh's. The phonons' own mesh wasn't refined. At q = (0, 0, 0.5), q = (0, 1, 0), q = (0.5, 0.5, 0) and q = (0.5, 0.5, 0.5) in the reciprocal axes of the cell that is given, where a distortion would double the primitive cell, the phonons are merely interpolated, so an instability there could be missed."]}, "run_times": {"this_property": ["r²SCAN single point, 2 runs (12 atoms): 3 s (48 k-points) and 28 s (480 k-points) on 4 vCPUs.", "r²SCAN relaxation (12 atoms, 200 k-points, 4 steps): 22 s on 4 vCPUs (Intel Xeon 6975P-C).", "r²SCAN DFPT electron–phonon coupling with its ground state, Boltzmann resistivity and Eliashberg equations (12 atoms, 162 k-points, 6-point q-mesh, 3,072-point fine k- and q-mesh): 56 min on 60 vCPUs (Intel Xeon).", "Together these used 56 vCPU-hours."]}}